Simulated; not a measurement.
{"material": "AuCu₃ on Ge(111)", "family": "metallic compounds on silicon and germanium", "design": {"semiconductor": "Ge", "face": "(111)", "contact": "AuCu3"}, "name": "AuCu₃ on Ge(111)", "semiconductor": "Ge", "semiconductor_face": "(111)", "contact": "AuCu3", "contact_structure": "relaxed from COD 9013496", "contact_space_group": "Pm-3m", "spin": "none, so any magnetic order is left out", "terminating_element": null, "segregated_element": null, "method": "Periodic cells of alternating semiconductor and contact, each with two interfaces and its own orientation of the contact, which takes the strain. The learned potential PET-MAD chose each cell's endings and arrangement. Our DFT code then relaxed all but the semiconductor's middle in r²SCAN (PAW, 480 eV). A barrier joins r²SCAN's Fermi level to the bulk's HSE06 band edges through the electrostatic potential in that middle, with spin–orbit coupling in the valence edge. It and the interface energy are means of the cell's two interfaces. The interface energy is against the bulk semiconductor and the strained contact, whose strain energy is the learned potential's, at the chemical potentials given, which are in the middle of any range that is left free, and against the pure element for any added atoms. That with no reservoir has each cell at the potentials that favour it least, of those that the two crystals allow. A relaxation has settled once its forces are under 0.12 eV/Å and the next step promises under 0.03 eV, or once they are under 0.35 eV/Å and two steps have gained under 0.03 eV.", "check_against_measurements": {"summary": "This method failed its comparison with measurements on such contacts. Against published barriers of 12 compound contacts on Si and Ge, half of them sputtered nitrides and most with one reading, it was 0.30 eV off (root mean square). The difference between two contacts was 0.36 eV off, which is worse than the 0.26 eV of predicting none, and had the right sign in only 7 of 18 pairs that differ by 0.2 eV or more. Three of the nitrides, including the worst miss, had an amorphous layer at the interface, which the calculation lacks, but it fails without them too. SiGe and interface energies are unchecked. So these values are this method's, and aren't known to be a real contact's.", "properties": {}}, "known_limit": "In the comparison with measurements, six of the seven contacts on Ge whose electron barriers were calculated under 0.35 eV measure 0.49 to 0.60 eV. So a low calculated electron barrier on Ge, or a high one for holes, is probably not a real contact's.", "notes": ["every interface is clean and at 0 K; the search lets the outer 3 to 4 Å of each crystal mix, which for a reactive metal can take up most or all of the contact, as that may be only 11 Å thick", "the search is short and can miss the lowest arrangement, and the barriers have no image lowering or band bending", "the k-mesh is shifted to leave out the zone's centre, so states at a band's very edge aren't sampled; a negative barrier means that the Fermi level lies in the band, and its size is rough", "VASP supplied the band edges' small steps from the k-mesh to the true extrema, and the spin–orbit shift"], "caution": "Some of these results are doubtful; see the notes after them.", "electron_barrier_eV": 0.71, "hole_barrier_eV": -0.06, "hse06_band_gap_eV": 0.65, "interface_energy_J_per_m2": 0.74, "interface_energy_with_no_reservoir_J_per_m2": 0.75, "values_are": "means over the cells", "cells_without_a_result": 0, "barrier_standard_error_eV": 0.1, "barrier_standard_error_is": "from the 0.14 eV by which such a contact's cells usually scatter", "chemical_potentials_against_the_elements_eV": {"Ge": 0.0, "Au": -0.08, "Cu": -0.03}, "cells": [{"contact_face": "(111)", "contact_strains_percent": [0.5, 0.5], "area_angstrom2": 97.6, "formula": "Au29Cu83Ge112", "electron_barrier_eV": 0.7, "hole_barrier_eV": -0.05, "interface_energy_J_per_m2": 0.74, "k_mesh": [4, 4, 1], "largest_force_eV_per_angstrom": 0.031, "relaxation_settled": true, "thickest_mixed_layer_angstrom": 0.0, "contact_atoms": 112, "contact_atoms_over_3.6_angstrom_from_the_semiconductors": 80, "structure_from_the_learned_potential": {"lattice_angstrom": [[-2.007, 10.427, 0.0], [-8.027, -6.951, 0.0], [0.035, -4.65, 41.424]], "species": ["Cu", "Cu", "Cu", "Cu", "Au", "Cu", "Cu", "Cu", "Cu", "Cu", "Cu", "Cu", "Au", "Au", "Au", "Cu", "Cu", "Cu", "Cu", "Cu", "Cu", "Cu", "Cu", "Au", "Cu", "Au", "Au", "Au", "Cu", "Cu", "Au", "Cu", "Ge", "Ge", "Ge", "Ge", "Ge", "Ge", "Ge", "Ge", "Ge", "Ge", "Ge", "Ge", "Ge", "Ge", "Ge", "Ge", "Ge", "Ge", "Ge", "Ge", "Ge", "Ge", "Ge", "Ge", "Ge", "Ge", "Ge", "Ge", "Ge", "Ge", "Ge", "Ge", "Ge", "Ge", "Ge", "Ge", "Ge", "Ge", "Ge", "Ge", "Ge", "Ge", "Ge", "Ge", "Ge", "Ge", "Ge", "Ge", "Ge", "Ge", "Ge", "Ge", "Ge", "Ge", "Ge", "Ge", "Ge", "Ge", "Ge", "Ge", "Ge", "Ge", "Ge", "Ge", "Ge", "Ge", "Ge", "Ge", "Ge", "Ge", "Ge", "Ge", "Ge", "Ge", "Ge", "Ge", "Ge", "Ge", "Ge", "Ge", "Ge", "Ge", "Ge", "Ge", "Ge", "Ge", "Ge", "Ge", "Ge", "Ge", "Ge", "Ge", "Ge", "Ge", "Ge", "Ge", "Ge", "Ge", "Ge", "Ge", "Ge", "Ge", "Ge", "Ge", "Ge", "Ge", "Ge", "Ge", "Ge", "Ge", "Ge", "Ge", "Cu", "Cu", "Cu", "Au", "Au", "Au", "Au", "Cu", "Cu", "Cu", "Cu", "Cu", "Cu", "Cu", "Cu", "Cu", "Au", "Au", "Au", "Au", "Cu", "Cu", "Cu", "Cu", "Cu", "Cu", "Cu", "Cu", "Cu", "Cu", "Cu", "Cu", "Cu", "Cu", "Cu", "Cu", "Cu", "Cu", "Cu", "Cu", "Cu", "Cu", "Cu", "Cu", "Au", "Au", "Au", "Au", "Cu", "Cu", "Cu", "Cu", "Cu", "Cu", "Cu", "Cu", "Cu", "Cu", "Cu", "Cu", "Au", "Au", "Au", "Au", "Cu", "Cu", "Cu", "Cu", "Cu", "Cu", "Cu", "Cu", "Cu", "Cu", "Cu", "Cu", "Au", "Au", "Au", "Au"], "cartesian_positions_angstrom": [[-5.963, -1.812, -16.447], [-4.564, 2.56, -16.441], [-1.491, -0.85, -16.447], [-8.589, -0.889, -16.434], [-8.03, -3.503, -16.462], [-7.514, -6.118, -16.418], [-3.49, -2.642, -16.417], [-5.516, -4.384, -16.414], [-3.036, 6.924, -16.417], [-7.026, 3.45, -16.409], [-2.008, 1.72, -16.41], [-2.5, 4.31, -16.402], [-9.052, 1.695, -16.422], [-4.995, 5.166, -16.42], [-4.01, -0.028, -16.407], [-6.54, 0.821, -16.383], [-2.941, -1.209, -14.296], [-3.488, 1.493, -14.299], [-7.0, -4.699, -14.304], [-8.507, 3.199, -14.296], [-6.548, 4.888, -14.289], [-3.952, 3.923, -14.284], [-2.631, 8.383, -14.285], [-2.102, 5.804, -14.241], [-5.434, -0.296, -14.226], [-0.998, 0.572, -14.246], [-6.023, 2.282, -14.241], [-4.932, -2.945, -14.242], [-1.488, 3.156, -14.213], [-4.545, 6.595, -14.187], [-7.483, -1.89, -14.18], [-8.111, 0.687, -14.147], [-3.966, 2.375, -12.059], [-1.96, -1.213, -12.051], [-8.029, -4.63, -12.052], [-5.991, 5.803, -12.043], [-8.024, 2.291, -12.039], [-6.065, -1.165, -11.974], [-2.0, 5.797, -11.775], [-3.985, 0.01, -11.226], [-6.013, 3.467, -11.152], [-10.026, 3.482, -11.139], [-6.0, -3.493, -11.12], [-1.976, 3.455, -11.06], [-4.03, 6.951, -11.047], [-8.01, 0.026, -11.03], [-4.006, 0.003, -8.694], [-6.015, 3.479, -8.656], [-10.025, 3.475, -8.649], [-6.016, -3.484, -8.635], [-1.997, 3.458, -8.595], [-4.029, 6.958, -8.586], [-8.012, 0.018, -8.573], [-2.004, 1.136, -7.791], [-8.021, 4.628, -7.792], [-5.99, 1.171, -7.791], [-4.028, -2.299, -7.79], [-4.016, 4.628, -7.787], [-8.015, -2.32, -7.784], [-2.01, 8.122, -7.781], [-8.027, -2.317, -5.325], [-2.007, 8.11, -5.325], [-6.02, 1.158, -5.325], [-8.027, 4.634, -5.325], [-2.007, 1.158, -5.325], [-4.013, 4.634, -5.325], [-4.013, -2.317, -5.325], [-6.02, -1.158, -4.506], [-8.027, 2.317, -4.506], [-4.013, 2.317, -4.506], [-6.02, 5.793, -4.506], [-8.027, -4.634, -4.506], [-2.007, 5.793, -4.506], [-2.007, -1.158, -4.506], [-6.02, -1.158, -2.048], [-8.027, 2.317, -2.048], [-4.013, 2.317, -2.048], [-6.02, 5.793, -2.048], [-8.027, -4.634, -2.048], [-2.007, 5.793, -2.048], [-2.007, -1.158, -2.048], [-4.013, 0.0, -1.229], [-6.02, 3.476, -1.229], [-2.007, 3.476, -1.229], [-4.013, 6.951, -1.229], [-6.02, -3.476, -1.229], [-8.027, 0.0, -1.229], [-2.007, 10.427, -1.229], [-4.013, 0.0, 1.229], [-6.02, 3.476, 1.229], [-2.007, 3.476, 1.229], [-4.013, 6.951, 1.229], [-6.02, -3.476, 1.229], [-8.027, 0.0, 1.229], [0.0, 0.0, 1.229], [-2.007, 1.158, 2.048], [-4.013, 4.634, 2.048], [-8.027, -2.317, 2.048], [-2.007, 8.11, 2.048], [-4.013, -2.317, 2.048], [-6.02, 1.158, 2.048], [-8.027, 4.634, 2.048], [-2.007, 1.158, 4.506], [-4.013, 4.634, 4.506], [-8.027, -2.317, 4.506], [-2.007, 8.11, 4.506], [-4.013, -2.317, 4.506], [-6.02, 1.158, 4.506], [-8.027, 4.634, 4.506], [-8.027, -4.634, 5.325], [-2.007, 5.793, 5.325], [-6.02, -1.158, 5.325], [-8.027, 2.317, 5.325], [-2.007, -1.158, 5.325], [-4.013, 2.317, 5.325], [-6.02, 5.793, 5.325], [-8.023, -4.629, 7.784], [-4.027, 2.318, 7.784], [-2.009, -1.169, 7.785], [-8.01, 2.3, 7.79], [-6.048, -1.169, 7.79], [-2.009, 5.818, 7.79], [-6.023, 5.792, 7.794], [-2.016, 3.493, 8.58], [-10.019, 3.468, 8.584], [-4.033, -0.015, 8.586], [-6.022, -3.48, 8.644], [-6.023, 3.477, 8.645], [-4.022, 6.951, 8.651], [-8.032, -0.002, 8.689], [-2.023, 3.49, 11.04], [-10.016, 3.47, 11.045], [-4.033, -0.024, 11.05], [-6.024, -3.479, 11.133], [-6.033, 3.474, 11.136], [-4.019, 6.941, 11.144], [-8.035, -0.008, 11.212], [-2.014, 1.155, 11.766], [-3.997, 4.614, 12.031], [-8.054, 4.618, 12.035], [-4.026, -2.3, 12.038], [-8.065, -2.377, 12.034], [-5.975, 1.153, 12.036], [-2.041, 8.157, 12.043], [-9.455, 3.774, 14.156], [-2.518, 3.732, 14.16], [-3.95, -0.671, 14.166], [-5.979, -2.358, 14.21], [-6.976, 2.845, 14.211], [-2.971, 6.332, 14.212], [-1.969, 1.121, 14.221], [-8.065, -4.006, 14.258], [-5.502, 7.174, 14.266], [-3.343, 8.966, 14.26], [-4.514, 1.86, 14.265], [-9.038, 1.166, 14.269], [-7.457, 5.449, 14.274], [-4.986, 4.623, 14.274], [-6.417, 0.262, 14.273], [-8.508, -1.563, 14.281], [-7.987, -0.044, 16.369], [-2.941, -1.772, 16.386], [-3.975, 3.403, 16.386], [-7.007, -5.241, 16.391], [-8.5, 2.576, 16.367], [-5.463, -0.909, 16.37], [-1.481, 2.57, 16.372], [-3.466, 0.806, 16.374], [-0.954, -0.026, 16.374], [-1.977, 5.159, 16.373], [-4.974, -3.525, 16.38], [-4.486, 6.038, 16.38], [-6.48, 4.304, 16.379], [-7.442, -2.637, 16.405], [-2.475, 7.736, 16.405], [-6.011, 1.72, 16.41], [-4.477, -2.071, 18.524], [-3.978, 7.483, 18.545], [-2.469, -0.332, 18.543], [-0.467, 1.404, 18.545], [-7.99, 4.01, 18.527], [-6.48, -3.81, 18.547], [-5.48, 3.144, 18.543], [-2.969, 2.27, 18.542], [-3.472, 4.879, 18.522], [-1.464, 6.612, 18.537], [-6.981, -1.198, 18.54], [-7.491, 1.406, 18.536], [-5.983, 5.748, 18.542], [-1.968, 9.221, 18.531], [-4.979, 0.536, 18.533], [-0.959, 4.012, 18.532], [-7.491, 5.455, 20.699], [-4.979, 4.591, 20.692], [-5.483, 7.198, 20.694], [-3.475, 8.931, 20.694], [-8.994, 1.112, 20.692], [-9.492, 3.723, 20.692], [-6.484, 0.246, 20.693], [-3.976, -0.626, 20.692], [-4.479, 1.982, 20.696], [-2.472, 3.72, 20.685], [-7.988, -4.099, 20.703], [-8.487, -1.496, 20.693], [-6.984, 2.851, 20.692], [-2.972, 6.325, 20.69], [-5.981, -2.363, 20.697], [-1.97, 1.114, 20.691], [-8.485, 2.555, 22.835], [-5.981, 1.694, 22.864], [-6.481, 4.299, 22.849], [-4.484, 6.042, 22.845], [-1.965, 5.168, 22.84], [-2.476, 7.766, 22.85], [-7.485, -2.657, 22.868], [-4.987, -3.527, 22.854], [-5.485, -0.912, 22.844], [-3.474, 0.825, 22.844], [-0.977, -0.044, 22.833], [-1.47, 2.559, 22.839], [-7.987, -0.049, 22.846], [-3.974, 3.438, 22.847], [-6.985, -5.265, 22.87], [-2.98, -1.785, 22.857]]}, "structure_relaxed_in_r2scan": {"lattice_angstrom": [[-2.007, 10.427, 0.0], [-8.027, -6.951, 0.0], [0.011, -4.676, 41.37]], "species": ["Cu", "Cu", "Cu", "Cu", "Au", "Cu", "Cu", "Cu", "Cu", "Cu", "Cu", "Cu", "Au", "Au", "Au", "Cu", "Cu", "Cu", "Cu", "Cu", "Cu", "Cu", "Cu", "Au", "Cu", "Au", "Au", "Au", "Cu", "Cu", "Au", "Cu", "Ge", "Ge", "Ge", "Ge", "Ge", "Ge", "Ge", "Ge", "Ge", "Ge", "Ge", "Ge", "Ge", "Ge", "Ge", "Ge", "Ge", "Ge", "Ge", "Ge", "Ge", "Ge", "Ge", "Ge", "Ge", "Ge", "Ge", "Ge", "Ge", "Ge", "Ge", "Ge", "Ge", "Ge", "Ge", "Ge", "Ge", "Ge", "Ge", "Ge", "Ge", "Ge", "Ge", "Ge", "Ge", "Ge", "Ge", "Ge", "Ge", "Ge", "Ge", "Ge", "Ge", "Ge", "Ge", "Ge", "Ge", "Ge", "Ge", "Ge", "Ge", "Ge", "Ge", "Ge", "Ge", "Ge", "Ge", "Ge", "Ge", "Ge", "Ge", "Ge", "Ge", "Ge", "Ge", "Ge", "Ge", "Ge", "Ge", "Ge", "Ge", "Ge", "Ge", "Ge", "Ge", "Ge", "Ge", "Ge", "Ge", "Ge", "Ge", "Ge", "Ge", "Ge", "Ge", "Ge", "Ge", "Ge", "Ge", "Ge", "Ge", "Ge", "Ge", "Ge", "Ge", "Ge", "Ge", "Ge", "Ge", "Ge", "Ge", "Ge", "Cu", "Cu", "Cu", "Au", "Au", "Au", "Au", "Cu", "Cu", "Cu", "Cu", "Cu", "Cu", "Cu", "Cu", "Cu", "Au", "Au", "Au", "Au", "Cu", "Cu", "Cu", "Cu", "Cu", "Cu", "Cu", "Cu", "Cu", "Cu", "Cu", "Cu", "Cu", "Cu", "Cu", "Cu", "Cu", "Cu", "Cu", "Cu", "Cu", "Cu", "Cu", "Cu", "Au", "Au", "Au", "Au", "Cu", "Cu", "Cu", "Cu", "Cu", "Cu", "Cu", "Cu", "Cu", "Cu", "Cu", "Cu", "Au", "Au", "Au", "Au", "Cu", "Cu", "Cu", "Cu", "Cu", "Cu", "Cu", "Cu", "Cu", "Cu", "Cu", "Cu", "Au", "Au", "Au", "Au"], "cartesian_positions_angstrom": [[-5.954, -1.817, -16.424], [-4.562, 2.558, -16.425], [-1.48, -0.842, -16.426], [-8.566, -0.888, -16.419], [-8.018, -3.499, -16.437], [-7.502, -6.124, -16.396], [-3.47, -2.64, -16.407], [-5.517, -4.396, -16.389], [-3.035, 6.924, -16.407], [-7.014, 3.448, -16.391], [-2.008, 1.732, -16.39], [-2.491, 4.287, -16.382], [-9.048, 1.69, -16.387], [-4.988, 5.164, -16.396], [-4.005, -0.029, -16.391], [-6.54, 0.81, -16.368], [-2.946, -1.205, -14.294], [-3.49, 1.477, -14.294], [-7.006, -4.707, -14.283], [-8.502, 3.184, -14.283], [-6.532, 4.878, -14.264], [-3.961, 3.922, -14.275], [-2.618, 8.377, -14.268], [-2.088, 5.794, -14.258], [-5.445, -0.323, -14.231], [-0.994, 0.56, -14.217], [-6.016, 2.269, -14.221], [-4.923, -2.964, -14.23], [-1.476, 3.151, -14.179], [-4.532, 6.58, -14.157], [-7.481, -1.942, -14.133], [-8.103, 0.658, -14.116], [-4.007, 2.391, -12.058], [-1.966, -1.193, -12.048], [-8.047, -4.648, -12.032], [-6.032, 5.837, -12.023], [-8.012, 2.318, -12.028], [-6.083, -1.165, -11.957], [-2.018, 5.813, -11.781], [-3.995, 0.022, -11.218], [-6.023, 3.492, -11.112], [-10.033, 3.474, -11.101], [-6.031, -3.484, -11.077], [-1.995, 3.462, -11.071], [-4.047, 6.963, -11.048], [-8.022, 0.044, -11.031], [-4.016, 0.007, -8.684], [-6.018, 3.493, -8.625], [-10.027, 3.473, -8.619], [-6.03, -3.479, -8.603], [-2.005, 3.465, -8.599], [-4.032, 6.964, -8.585], [-8.021, 0.021, -8.572], [-2.009, 1.144, -7.798], [-8.026, 4.633, -7.787], [-6.0, 1.172, -7.796], [-4.03, -2.298, -7.794], [-4.012, 4.636, -7.79], [-8.027, -2.313, -7.788], [-2.013, 8.117, -7.783], [-8.027, -2.317, -5.325], [-2.007, 8.11, -5.325], [-6.02, 1.158, -5.325], [-8.027, 4.634, -5.325], [-2.007, 1.158, -5.325], [-4.013, 4.634, -5.325], [-4.013, -2.317, -5.325], [-6.02, -1.158, -4.506], [-8.027, 2.317, -4.506], [-4.013, 2.317, -4.506], [-6.02, 5.793, -4.506], [-8.027, -4.634, -4.506], [-2.007, 5.793, -4.506], [-2.007, -1.158, -4.506], [-6.02, -1.158, -2.048], [-8.027, 2.317, -2.048], [-4.013, 2.317, -2.048], [-6.02, 5.793, -2.048], [-8.027, -4.634, -2.048], [-2.007, 5.793, -2.048], [-2.007, -1.158, -2.048], [-4.013, 0.0, -1.229], [-6.02, 3.476, -1.229], [-2.007, 3.476, -1.229], [-4.013, 6.951, -1.229], [-6.02, -3.476, -1.229], [-8.027, 0.0, -1.229], [-2.007, 10.427, -1.229], [-4.013, 0.0, 1.229], [-6.02, 3.476, 1.229], [-2.007, 3.476, 1.229], [-4.013, 6.951, 1.229], [-6.02, -3.476, 1.229], [-8.027, 0.0, 1.229], [0.0, 0.0, 1.229], [-2.007, 1.158, 2.048], [-4.013, 4.634, 2.048], [-8.027, -2.317, 2.048], [-2.007, 8.11, 2.048], [-4.013, -2.317, 2.048], [-6.02, 1.158, 2.048], [-8.027, 4.634, 2.048], [-2.007, 1.158, 4.506], [-4.013, 4.634, 4.506], [-8.027, -2.317, 4.506], [-2.007, 8.11, 4.506], [-4.013, -2.317, 4.506], [-6.02, 1.158, 4.506], [-8.027, 4.634, 4.506], [-8.027, -4.634, 5.325], [-2.007, 5.793, 5.325], [-6.02, -1.158, 5.325], [-8.027, 2.317, 5.325], [-2.007, -1.158, 5.325], [-4.013, 2.317, 5.325], [-6.02, 5.793, 5.325], [-8.027, -4.638, 7.788], [-4.014, 2.311, 7.789], [-2.005, -1.164, 7.789], [-8.01, 2.298, 7.796], [-6.04, -1.169, 7.796], [-2.002, 5.81, 7.799], [-6.019, 5.789, 7.792], [-2.008, 3.486, 8.59], [-10.016, 3.463, 8.59], [-4.025, -0.018, 8.591], [-6.021, -3.491, 8.616], [-6.009, 3.472, 8.618], [-4.019, 6.953, 8.622], [-8.025, -0.007, 8.687], [-2.01, 3.485, 11.058], [-10.003, 3.463, 11.056], [-4.026, -0.034, 11.06], [-6.016, -3.497, 11.097], [-6.006, 3.466, 11.101], [-4.013, 6.948, 11.11], [-8.021, -0.014, 11.216], [-2.0, 1.143, 11.787], [-3.981, 4.634, 12.022], [-8.015, 4.594, 12.022], [-4.034, -2.323, 12.029], [-8.028, -2.391, 12.04], [-5.96, 1.162, 12.038], [-2.036, 8.138, 12.045], [-9.462, 3.79, 14.136], [-2.522, 3.743, 14.136], [-3.95, -0.647, 14.142], [-5.98, -2.343, 14.203], [-6.977, 2.87, 14.207], [-2.969, 6.351, 14.203], [-1.968, 1.133, 14.254], [-8.049, -3.993, 14.258], [-5.501, 7.195, 14.261], [-3.352, 8.973, 14.254], [-4.512, 1.9, 14.246], [-9.028, 1.163, 14.274], [-7.464, 5.463, 14.262], [-4.974, 4.642, 14.268], [-6.423, 0.285, 14.282], [-8.501, -1.534, 14.284], [-7.985, -0.03, 16.369], [-2.937, -1.758, 16.366], [-3.977, 3.414, 16.378], [-7.008, -5.228, 16.378], [-8.508, 2.587, 16.368], [-5.455, -0.891, 16.372], [-1.481, 2.601, 16.369], [-3.478, 0.813, 16.378], [-0.939, -0.02, 16.378], [-1.965, 5.155, 16.369], [-4.976, -3.517, 16.375], [-4.49, 6.056, 16.375], [-6.472, 4.323, 16.37], [-7.435, -2.623, 16.402], [-2.476, 7.74, 16.401], [-6.009, 1.736, 16.401], [-4.476, -2.07, 18.51], [-3.986, 7.489, 18.538], [-2.464, -0.33, 18.527], [-0.477, 1.404, 18.532], [-7.986, 4.009, 18.507], [-6.484, -3.816, 18.539], [-5.473, 3.148, 18.538], [-2.967, 2.272, 18.524], [-3.474, 4.883, 18.509], [-1.464, 6.615, 18.524], [-6.984, -1.194, 18.529], [-7.492, 1.405, 18.528], [-5.987, 5.75, 18.531], [-1.973, 9.216, 18.528], [-4.982, 0.542, 18.528], [-0.952, 4.013, 18.531], [-7.497, 5.453, 20.679], [-4.987, 4.588, 20.673], [-5.489, 7.189, 20.674], [-3.479, 8.926, 20.688], [-8.994, 1.105, 20.676], [-9.498, 3.716, 20.665], [-6.487, 0.24, 20.68], [-3.985, -0.628, 20.665], [-4.482, 1.979, 20.687], [-2.476, 3.716, 20.656], [-7.988, -4.107, 20.696], [-8.493, -1.498, 20.679], [-6.988, 2.847, 20.674], [-2.978, 6.32, 20.673], [-5.988, -2.368, 20.679], [-1.976, 1.109, 20.674], [-8.501, 2.542, 22.806], [-5.996, 1.683, 22.844], [-6.489, 4.29, 22.821], [-4.49, 6.029, 22.828], [-1.966, 5.152, 22.811], [-2.483, 7.75, 22.831], [-7.494, -2.667, 22.851], [-4.995, -3.54, 22.829], [-5.491, -0.919, 22.814], [-3.474, 0.813, 22.824], [-0.986, -0.058, 22.813], [-1.486, 2.549, 22.818], [-7.995, -0.062, 22.822], [-3.979, 3.431, 22.815], [-6.995, -5.282, 22.84], [-2.996, -1.798, 22.821]]}}, {"contact_face": "(111)", "contact_strains_percent": [0.5, 0.5], "area_angstrom2": 97.6, "formula": "Au28Cu84Ge112", "electron_barrier_eV": 0.72, "hole_barrier_eV": -0.07, "interface_energy_J_per_m2": 0.74, "k_mesh": [4, 4, 1], "largest_force_eV_per_angstrom": 0.028, "relaxation_settled": true, "thickest_mixed_layer_angstrom": 0.0, "contact_atoms": 112, "contact_atoms_over_3.6_angstrom_from_the_semiconductors": 80, "structure_from_the_learned_potential": {"lattice_angstrom": [[-2.007, 10.427, 0.0], [-8.027, -6.951, 0.0], [-1.006, 0.566, 41.396]], "species": ["Cu", "Cu", "Cu", "Cu", "Cu", "Cu", "Au", "Au", "Cu", "Cu", "Au", "Cu", "Cu", "Cu", "Cu", "Au", "Cu", "Cu", "Cu", "Cu", "Cu", "Cu", "Cu", "Au", "Cu", "Cu", "Cu", "Au", "Au", "Au", "Cu", "Cu", "Ge", "Ge", "Ge", "Ge", "Ge", "Ge", "Ge", "Ge", "Ge", "Ge", "Ge", "Ge", "Ge", "Ge", "Ge", "Ge", "Ge", "Ge", "Ge", "Ge", "Ge", "Ge", "Ge", "Ge", "Ge", "Ge", "Ge", "Ge", "Ge", "Ge", "Ge", "Ge", "Ge", "Ge", "Ge", "Ge", "Ge", "Ge", "Ge", "Ge", "Ge", "Ge", "Ge", "Ge", "Ge", "Ge", "Ge", "Ge", "Ge", "Ge", "Ge", "Ge", "Ge", "Ge", "Ge", "Ge", "Ge", "Ge", "Ge", "Ge", "Ge", "Ge", "Ge", "Ge", "Ge", "Ge", "Ge", "Ge", "Ge", "Ge", "Ge", "Ge", "Ge", "Ge", "Ge", "Ge", "Ge", "Ge", "Ge", "Ge", "Ge", "Ge", "Ge", "Ge", "Ge", "Ge", "Ge", "Ge", "Ge", "Ge", "Ge", "Ge", "Ge", "Ge", "Ge", "Ge", "Ge", "Ge", "Ge", "Ge", "Ge", "Ge", "Ge", "Ge", "Ge", "Ge", "Ge", "Ge", "Ge", "Ge", "Ge", "Ge", "Cu", "Cu", "Au", "Au", "Au", "Cu", "Cu", "Au", "Cu", "Cu", "Cu", "Cu", "Cu", "Cu", "Cu", "Cu", "Au", "Cu", "Cu", "Cu", "Au", "Cu", "Cu", "Au", "Au", "Cu", "Cu", "Cu", "Cu", "Cu", "Cu", "Cu", "Cu", "Cu", "Cu", "Cu", "Cu", "Cu", "Cu", "Cu", "Cu", "Cu", "Cu", "Cu", "Au", "Au", "Au", "Au", "Cu", "Cu", "Cu", "Cu", "Cu", "Cu", "Cu", "Cu", "Cu", "Cu", "Cu", "Cu", "Au", "Au", "Au", "Au", "Cu", "Cu", "Cu", "Cu", "Cu", "Cu", "Cu", "Cu", "Cu", "Cu", "Cu", "Cu", "Au", "Au", "Au", "Au"], "cartesian_positions_angstrom": [[-2.025, 6.426, -16.41], [-6.52, 5.508, -16.412], [-3.478, 2.07, -16.408], [-4.5, 7.29, -16.392], [-1.49, 3.778, -16.393], [-6.034, 2.927, -16.392], [-6.979, -4.015, -16.402], [-8.032, 1.155, -16.4], [-2.499, 9.023, -16.377], [-0.99, 1.184, -16.377], [-3.028, -0.518, -16.401], [-5.527, 0.328, -16.371], [-4.995, -2.278, -16.371], [-8.533, 3.793, -16.374], [-7.523, -1.431, -16.368], [-4.006, 4.666, -16.366], [-2.405, 4.972, -14.298], [-5.066, 5.903, -14.291], [-4.544, 3.131, -14.291], [-7.551, -5.484, -14.272], [-9.018, 2.39, -14.266], [-1.466, -0.276, -14.266], [-8.008, -2.908, -14.23], [-6.013, -1.128, -14.226], [-3.47, -1.954, -14.227], [-6.566, 1.493, -14.224], [-4.082, 0.686, -14.206], [-7.016, 4.116, -14.22], [-2.979, 7.557, -14.216], [-2.018, 2.337, -14.214], [-5.412, -3.703, -14.202], [-8.546, -0.351, -14.194], [-7.999, 2.274, -12.046], [-2.041, -1.154, -12.045], [-7.992, -4.598, -12.041], [-4.01, 2.291, -12.036], [-6.034, 5.815, -12.034], [-1.968, 5.8, -12.033], [-6.011, -1.159, -11.772], [-10.023, 3.475, -11.187], [-6.02, 3.483, -11.147], [-3.993, 6.956, -11.145], [-1.999, 3.466, -11.141], [-3.988, 0.014, -11.053], [-6.007, -3.495, -11.05], [-8.036, 0.007, -11.049], [-10.028, 3.476, -8.675], [-6.01, 3.479, -8.653], [-4.008, 6.947, -8.651], [-2.006, 3.48, -8.649], [-3.993, 0.014, -8.589], [-6.012, -3.492, -8.587], [-8.039, 0.008, -8.586], [-4.009, 4.635, -7.794], [-8.023, 4.611, -7.789], [-1.98, 1.17, -7.788], [-2.022, 8.124, -7.788], [-3.998, -2.32, -7.787], [-6.016, 1.171, -7.786], [-8.03, -2.323, -7.786], [-8.027, -2.317, -5.325], [-2.007, 8.11, -5.325], [-6.02, 1.158, -5.325], [-8.027, 4.634, -5.325], [-2.007, 1.158, -5.325], [-4.013, 4.634, -5.325], [-4.013, -2.317, -5.325], [-6.02, -1.158, -4.506], [-8.027, 2.317, -4.506], [-4.013, 2.317, -4.506], [-6.02, 5.793, -4.506], [-8.027, -4.634, -4.506], [-2.007, 5.793, -4.506], [-2.007, -1.158, -4.506], [-6.02, -1.158, -2.048], [-8.027, 2.317, -2.048], [-4.013, 2.317, -2.048], [-6.02, 5.793, -2.048], [-8.027, -4.634, -2.048], [-2.007, 5.793, -2.048], [-2.007, -1.158, -2.048], [-4.013, 0.0, -1.229], [-6.02, 3.476, -1.229], [-2.007, 3.476, -1.229], [-4.013, 6.951, -1.229], [-6.02, -3.476, -1.229], [-8.027, 0.0, -1.229], [-2.007, 10.427, -1.229], [-4.013, 0.0, 1.229], [-6.02, 3.476, 1.229], [-2.007, 3.476, 1.229], [-4.013, 6.951, 1.229], [-6.02, -3.476, 1.229], [-8.027, 0.0, 1.229], [0.0, 0.0, 1.229], [-2.007, 1.158, 2.048], [-4.013, 4.634, 2.048], [-8.027, -2.317, 2.048], [-2.007, 8.11, 2.048], [-4.013, -2.317, 2.048], [-6.02, 1.158, 2.048], [-8.027, 4.634, 2.048], [-2.007, 1.158, 4.506], [-4.013, 4.634, 4.506], [-8.027, -2.317, 4.506], [-2.007, 8.11, 4.506], [-4.013, -2.317, 4.506], [-6.02, 1.158, 4.506], [-8.027, 4.634, 4.506], [-8.027, -4.634, 5.325], [-2.007, 5.793, 5.325], [-6.02, -1.158, 5.325], [-8.027, 2.317, 5.325], [-2.007, -1.158, 5.325], [-4.013, 2.317, 5.325], [-6.02, 5.793, 5.325], [-8.043, -4.63, 7.786], [-8.031, 2.306, 7.786], [-6.017, 5.799, 7.786], [-2.034, -1.17, 7.788], [-6.026, -1.134, 7.788], [-3.999, 2.304, 7.788], [-2.013, 5.793, 7.794], [-2.028, 10.415, 8.585], [-6.03, -3.456, 8.585], [-6.009, 3.469, 8.588], [-2.013, 3.481, 8.649], [-8.038, -0.002, 8.651], [-4.016, 6.948, 8.651], [-4.02, -0.001, 8.672], [-0.028, -0.014, 11.048], [-6.033, -3.457, 11.047], [-6.011, 3.465, 11.05], [-2.024, 3.471, 11.142], [-8.032, -0.007, 11.144], [-4.024, 6.958, 11.144], [-4.023, -0.002, 11.183], [-8.038, 4.632, 11.766], [-2.015, 8.139, 12.032], [-8.014, -2.338, 12.032], [-4.052, 4.62, 12.033], [-1.974, 1.153, 12.04], [-4.051, -2.356, 12.041], [-6.049, 1.194, 12.041], [-1.937, 9.792, 14.196], [-6.621, -3.198, 14.197], [-7.023, -0.588, 14.208], [-3.994, 8.14, 14.211], [-3.036, 2.921, 14.209], [-5.496, 3.885, 14.204], [-6.04, 6.436, 14.22], [-8.031, 4.649, 14.218], [-0.538, 2.008, 14.226], [-7.483, 2.033, 14.229], [-5.023, 1.135, 14.265], [-4.484, -1.418, 14.262], [-2.544, 0.326, 14.267], [-3.607, 5.506, 14.286], [-1.472, 7.343, 14.29], [-0.948, 4.572, 14.29], [-2.007, 5.806, 16.363], [-8.517, 3.19, 16.365], [-5.51, -0.273, 16.37], [-7.038, -4.627, 16.366], [-0.979, 0.564, 16.397], [-3.02, -1.139, 16.371], [-3.515, 1.451, 16.371], [-5.054, -2.891, 16.397], [-6.007, 2.366, 16.397], [-6.527, 4.952, 16.368], [-4.527, 6.69, 16.383], [-1.518, 3.182, 16.388], [-8.008, 0.593, 16.387], [-7.52, -1.984, 16.402], [-3.992, 4.051, 16.404], [-2.538, 8.402, 16.407], [-5.522, -4.336, 18.548], [-3.518, -2.592, 18.531], [-6.023, -1.714, 18.545], [-1.51, -0.86, 18.547], [-7.518, -6.067, 18.547], [-2.004, 1.749, 18.53], [-6.518, 0.889, 18.528], [-4.505, 2.622, 18.549], [-7.026, 3.496, 18.547], [-2.504, 4.364, 18.539], [-8.534, -0.851, 18.538], [-3.011, 6.963, 18.538], [-5.015, 5.23, 18.533], [-9.029, 1.752, 18.536], [-4.013, 0.015, 18.54], [-8.027, -3.459, 18.534], [-5.513, 3.784, 20.697], [-3.511, 5.52, 20.697], [-6.02, 6.387, 20.693], [-1.508, 7.256, 20.695], [-7.524, 2.044, 20.697], [-2.006, 9.862, 20.696], [-4.515, -1.431, 20.698], [-2.508, 0.306, 20.697], [-5.016, 1.179, 20.695], [-0.499, 2.045, 20.692], [-6.521, -3.169, 20.696], [-1.002, 4.654, 20.698], [-3.001, 2.915, 20.696], [-7.022, -0.558, 20.689], [-4.019, 8.125, 20.696], [-8.024, 4.646, 20.703], [-3.504, 1.474, 22.844], [-1.497, 3.204, 22.861], [-4.011, 4.077, 22.852], [-7.519, -2.001, 22.845], [-5.523, -0.271, 22.846], [-8.023, 0.592, 22.844], [-4.518, 6.676, 22.853], [-2.517, 8.418, 22.845], [-3.01, -1.136, 22.861], [-8.53, 3.199, 22.863], [-6.515, 4.939, 22.856], [-7.018, -4.623, 22.845], [-1.0, 0.598, 22.85], [-5.013, -2.879, 22.855], [-2.006, 5.81, 22.859], [-6.018, 2.336, 22.857]]}, "structure_relaxed_in_r2scan": {"lattice_angstrom": [[-2.007, 10.427, 0.0], [-8.027, -6.951, 0.0], [-0.973, 0.579, 41.354]], "species": ["Cu", "Cu", "Cu", "Cu", "Cu", "Cu", "Au", "Au", "Cu", "Cu", "Au", "Cu", "Cu", "Cu", "Cu", "Au", "Cu", "Cu", "Cu", "Cu", "Cu", "Cu", "Cu", "Au", "Cu", "Cu", "Cu", "Au", "Au", "Au", "Cu", "Cu", "Ge", "Ge", "Ge", "Ge", "Ge", "Ge", "Ge", "Ge", "Ge", "Ge", "Ge", "Ge", "Ge", "Ge", "Ge", "Ge", "Ge", "Ge", "Ge", "Ge", "Ge", "Ge", "Ge", "Ge", "Ge", "Ge", "Ge", "Ge", "Ge", "Ge", "Ge", "Ge", "Ge", "Ge", "Ge", "Ge", "Ge", "Ge", "Ge", "Ge", "Ge", "Ge", "Ge", "Ge", "Ge", "Ge", "Ge", "Ge", "Ge", "Ge", "Ge", "Ge", "Ge", "Ge", "Ge", "Ge", "Ge", "Ge", "Ge", "Ge", "Ge", "Ge", "Ge", "Ge", "Ge", "Ge", "Ge", "Ge", "Ge", "Ge", "Ge", "Ge", "Ge", "Ge", "Ge", "Ge", "Ge", "Ge", "Ge", "Ge", "Ge", "Ge", "Ge", "Ge", "Ge", "Ge", "Ge", "Ge", "Ge", "Ge", "Ge", "Ge", "Ge", "Ge", "Ge", "Ge", "Ge", "Ge", "Ge", "Ge", "Ge", "Ge", "Ge", "Ge", "Ge", "Ge", "Ge", "Ge", "Ge", "Ge", "Ge", "Ge", "Cu", "Cu", "Au", "Au", "Au", "Cu", "Cu", "Au", "Cu", "Cu", "Cu", "Cu", "Cu", "Cu", "Cu", "Cu", "Au", "Cu", "Cu", "Cu", "Au", "Cu", "Cu", "Au", "Au", "Cu", "Cu", "Cu", "Cu", "Cu", "Cu", "Cu", "Cu", "Cu", "Cu", "Cu", "Cu", "Cu", "Cu", "Cu", "Cu", "Cu", "Cu", "Cu", "Au", "Au", "Au", "Au", "Cu", "Cu", "Cu", "Cu", "Cu", "Cu", "Cu", "Cu", "Cu", "Cu", "Cu", "Cu", "Au", "Au", "Au", "Au", "Cu", "Cu", "Cu", "Cu", "Cu", "Cu", "Cu", "Cu", "Cu", "Cu", "Cu", "Cu", "Au", "Au", "Au", "Au"], "cartesian_positions_angstrom": [[-2.034, 6.44, -16.385], [-6.534, 5.505, -16.39], [-3.479, 2.078, -16.396], [-4.518, 7.295, -16.374], [-1.496, 3.79, -16.377], [-6.035, 2.931, -16.373], [-6.983, -3.995, -16.375], [-8.046, 1.156, -16.382], [-2.502, 9.04, -16.366], [-0.999, 1.189, -16.366], [-3.044, -0.51, -16.378], [-5.533, 0.361, -16.356], [-4.986, -2.282, -16.369], [-8.541, 3.807, -16.364], [-7.541, -1.426, -16.37], [-4.01, 4.676, -16.36], [-2.429, 4.992, -14.283], [-5.061, 5.875, -14.281], [-4.536, 3.165, -14.275], [-7.548, -5.459, -14.268], [-9.017, 2.396, -14.254], [-1.485, -0.269, -14.257], [-8.015, -2.896, -14.2], [-6.016, -1.121, -14.254], [-3.478, -1.941, -14.193], [-6.585, 1.5, -14.202], [-4.081, 0.699, -14.194], [-7.024, 4.122, -14.185], [-2.993, 7.573, -14.195], [-2.023, 2.345, -14.194], [-5.422, -3.696, -14.183], [-8.55, -0.333, -14.176], [-7.994, 2.291, -12.025], [-2.012, -1.19, -12.026], [-8.03, -4.628, -12.02], [-4.001, 2.287, -12.031], [-6.037, 5.798, -12.027], [-1.972, 5.797, -12.02], [-6.018, -1.166, -11.788], [-10.023, 3.459, -11.146], [-6.015, 3.473, -11.112], [-3.994, 6.937, -11.105], [-2.003, 3.461, -11.101], [-3.98, -0.004, -11.074], [-6.022, -3.508, -11.067], [-8.035, 0.008, -11.052], [-10.026, 3.471, -8.646], [-6.004, 3.472, -8.622], [-4.012, 6.938, -8.618], [-2.004, 3.481, -8.615], [-3.992, 0.007, -8.598], [-6.014, -3.495, -8.594], [-8.036, 0.004, -8.586], [-4.008, 4.629, -7.786], [-8.02, 4.613, -7.792], [-1.985, 1.162, -7.791], [-2.016, 8.114, -7.788], [-4.004, -2.32, -7.795], [-6.014, 1.158, -7.793], [-8.022, -2.324, -7.79], [-8.027, -2.317, -5.325], [-2.007, 8.11, -5.325], [-6.02, 1.158, -5.325], [-8.027, 4.634, -5.325], [-2.007, 1.158, -5.325], [-4.013, 4.634, -5.325], [-4.013, -2.317, -5.325], [-6.02, -1.158, -4.506], [-8.027, 2.317, -4.506], [-4.013, 2.317, -4.506], [-6.02, 5.793, -4.506], [-8.027, -4.634, -4.506], [-2.007, 5.793, -4.506], [-2.007, -1.158, -4.506], [-6.02, -1.158, -2.048], [-8.027, 2.317, -2.048], [-4.013, 2.317, -2.048], [-6.02, 5.793, -2.048], [-8.027, -4.634, -2.048], [-2.007, 5.793, -2.048], [-2.007, -1.158, -2.048], [-4.013, 0.0, -1.229], [-6.02, 3.476, -1.229], [-2.007, 3.476, -1.229], [-4.013, 6.951, -1.229], [-6.02, -3.476, -1.229], [-8.027, 0.0, -1.229], [-2.007, 10.427, -1.229], [-4.013, 0.0, 1.229], [-6.02, 3.476, 1.229], [-2.007, 3.476, 1.229], [-4.013, 6.951, 1.229], [-6.02, -3.476, 1.229], [-8.027, 0.0, 1.229], [0.0, 0.0, 1.229], [-2.007, 1.158, 2.048], [-4.013, 4.634, 2.048], [-8.027, -2.317, 2.048], [-2.007, 8.11, 2.048], [-4.013, -2.317, 2.048], [-6.02, 1.158, 2.048], [-8.027, 4.634, 2.048], [-2.007, 1.158, 4.506], [-4.013, 4.634, 4.506], [-8.027, -2.317, 4.506], [-2.007, 8.11, 4.506], [-4.013, -2.317, 4.506], [-6.02, 1.158, 4.506], [-8.027, 4.634, 4.506], [-8.027, -4.634, 5.325], [-2.007, 5.793, 5.325], [-6.02, -1.158, 5.325], [-8.027, 2.317, 5.325], [-2.007, -1.158, 5.325], [-4.013, 2.317, 5.325], [-6.02, 5.793, 5.325], [-8.037, -4.63, 7.795], [-8.034, 2.318, 7.794], [-6.026, 5.799, 7.792], [-2.029, -1.162, 7.792], [-6.027, -1.137, 7.792], [-4.006, 2.313, 7.79], [-2.014, 5.798, 7.787], [-2.029, 10.421, 8.599], [-6.028, -3.455, 8.596], [-6.012, 3.472, 8.592], [-2.01, 3.489, 8.619], [-8.044, 0.004, 8.624], [-4.018, 6.946, 8.619], [-4.021, 0.004, 8.65], [-0.035, 0.006, 11.073], [-6.022, -3.441, 11.07], [-6.014, 3.468, 11.061], [-2.027, 3.49, 11.107], [-8.036, 0.004, 11.116], [-4.019, 6.967, 11.107], [-4.025, 0.015, 11.15], [-8.032, 4.644, 11.793], [-2.023, 8.145, 12.032], [-8.014, -2.321, 12.031], [-4.047, 4.63, 12.028], [-2.001, 1.191, 12.027], [-4.013, -2.324, 12.028], [-6.053, 1.182, 12.028], [-1.944, 9.772, 14.199], [-6.622, -3.212, 14.187], [-7.024, -0.6, 14.191], [-3.999, 8.125, 14.202], [-3.032, 2.899, 14.201], [-5.499, 3.857, 14.19], [-6.038, 6.419, 14.204], [-8.036, 4.636, 14.261], [-0.54, 1.985, 14.2], [-7.467, 2.019, 14.211], [-5.032, 1.124, 14.262], [-4.495, -1.45, 14.27], [-2.529, 0.314, 14.266], [-3.593, 5.479, 14.285], [-1.488, 7.304, 14.284], [-0.96, 4.596, 14.289], [-2.017, 5.792, 16.368], [-8.522, 3.154, 16.366], [-5.511, -0.289, 16.372], [-7.06, -4.627, 16.377], [-0.976, 0.553, 16.388], [-3.022, -1.147, 16.373], [-3.525, 1.431, 16.373], [-5.065, -2.913, 16.383], [-6.008, 2.361, 16.391], [-6.515, 4.944, 16.378], [-4.532, 6.676, 16.384], [-1.51, 3.173, 16.381], [-8.019, 0.586, 16.383], [-7.52, -1.986, 16.397], [-3.994, 4.031, 16.394], [-2.548, 8.392, 16.405], [-5.527, -4.345, 18.546], [-3.522, -2.595, 18.515], [-6.013, -1.724, 18.535], [-1.509, -0.859, 18.54], [-7.505, -6.066, 18.536], [-2.002, 1.742, 18.513], [-6.516, 0.892, 18.51], [-4.507, 2.618, 18.548], [-7.032, 3.495, 18.538], [-2.505, 4.364, 18.533], [-8.534, -0.858, 18.528], [-3.008, 6.962, 18.538], [-5.01, 5.224, 18.521], [-9.033, 1.746, 18.535], [-4.014, 0.012, 18.542], [-8.027, -3.452, 18.533], [-5.511, 3.786, 20.675], [-3.505, 5.522, 20.683], [-6.009, 6.385, 20.667], [-1.499, 7.258, 20.692], [-7.518, 2.047, 20.684], [-2.005, 9.869, 20.673], [-4.51, -1.43, 20.696], [-2.502, 0.309, 20.684], [-5.005, 1.175, 20.693], [-0.493, 2.049, 20.668], [-6.516, -3.167, 20.683], [-1.0, 4.659, 20.699], [-2.996, 2.917, 20.681], [-7.018, -0.555, 20.659], [-4.015, 8.127, 20.685], [-8.019, 4.648, 20.707], [-3.493, 1.478, 22.825], [-1.478, 3.213, 22.849], [-4.0, 4.083, 22.826], [-7.5, -1.986, 22.819], [-5.522, -0.267, 22.83], [-8.003, 0.598, 22.827], [-4.504, 6.681, 22.832], [-2.501, 8.428, 22.818], [-2.999, -1.124, 22.853], [-8.518, 3.202, 22.855], [-6.502, 4.951, 22.839], [-7.014, -4.609, 22.83], [-0.986, 0.606, 22.822], [-5.001, -2.881, 22.83], [-1.999, 5.821, 22.845], [-6.001, 2.348, 22.831]]}}], "notes_on_the_results": {"notes": ["at hole barriers under 0.02 eV the Fermi level is inside r²SCAN's own valence band, whose holes may hold the barrier up"]}, "run_times": ["structure search with the learned potential PET-MAD, 5 runs (115 to 224 atoms): 631 to 980 s each on 16 vCPUs (AMD EPYC, Intel Xeon).", "r²SCAN relaxation in our DFT code, 2 runs (224 atoms): 345 to 371 s each on 60 vCPUs (AMD EPYC, Intel Xeon).", "r²SCAN single point in our DFT code (224 atoms): 1,654 s on 60 vCPUs (AMD EPYC).", "r²SCAN single point in our DFT code (224 atoms): 532 s on 60 vCPUs (AMD EPYC)."]}